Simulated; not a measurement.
{"formula": "Hf3Zr2In2", "space_group": "C2/m", "property": "plasma frequency and Fermi velocity", "method": {"name": "r²SCAN", "program": "The DFT code and BoltzTraP2 26.3.1", "known_error": "In our tests on 28 metals, its plasma frequencies missed the measured ones by 13% in the median and were mostly too high, most of all in the magnets Fe and FeSn, at 1.7 and 2.6 times the measured."}, "notes": ["BoltzTraP2 interpolated the bands from 988 irreducible k-points. The sums over the Fermi surface are at 300 K, without spin–orbit coupling. The plasma frequency is Drude's, unscreened. All electrons are taken to have one mean free path λ, which isn't calculated. Correlations that make electrons heavier are left out."], "structure": {"cell": {"a": 10.418, "b": 4.163, "c": 7.182, "beta": 95.55}, "sites": [["Hf", "2a", 0, 0, 0], ["Hf", "4i", 0.2813, 0, 0.8593], ["Zr", "4i", 0.1432, 0, 0.4265], ["In", "4i", 0.4269, 0, 0.2789]], "relaxed_in": "r²SCAN", "starting_structure": "a calculated one from the Alexandria database"}, "values": {"plasma_frequency_eV": 2.54, "rms_fermi_velocity_1e5_m_per_s": 2.84, "resistivity_times_mean_free_path_1e-16_ohm_m2": 23.7, "lowest_plasma_frequency_eV": 2.38, "highest_plasma_frequency_eV": 2.72, "resistivity_times_mean_free_path_along_best_axis_1e-16_ohm_m2": 20.8, "resistivity_times_mean_free_path_along_worst_axis_1e-16_ohm_m2": 26.0}, "ground_state": {"method": "r²SCAN", "program": "dft", "energy_above_hull_meV_per_atom": 37, "magnetic_order": "none"}, "notes_on_the_results": {"notes": ["The plasma frequency is 2.72 eV along b, 2.52 at 9° from c and 2.38 at 9° from the normal to the bc plane, with a root mean square of 2.54. On their own k-mesh, these sums have 0.68 states per eV and atom at the Fermi level.", "The resistivity times λ is 20.8 × 10⁻¹⁶ Ω m² along b, 24.9 at 8° from the normal to the bc plane and 26.0 at 8° from c, with a harmonic mean of 23.7."]}, "run_times": {"this_property": ["r²SCAN single point with band energies, 5 runs (7 atoms, 300 k-points): from 10 s (bands at 148 k-points) to 28 s (bands at 988 k-points) on 16 vCPUs (AMD EPYC), summing to 81 s.", "BoltzTraP2, band interpolation and Boltzmann transport, 3 runs (7 atoms, 5 bands): from 2 s (148 irreducible k-points) to 4 s (988 irreducible k-points) on 4 vCPUs (AMD EPYC), summing to 9 s.", "Together these used 22 vCPU-minutes."]}}